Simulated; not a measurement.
{"formula": "CuMg4O5", "space_group": "I4/mmm", "property": "surface energy and work function", "of": {"face": "(1 0 1)", "terminations": ["Cu, with O at 0.29 Å beneath it as cut", "O, with Mg at 0.30 Å, O at 0.59 Å, Mg at 0.89 Å, O at 1.18 Å, Mg at 1.47 Å, O at 1.77 Å and Mg at 2.07 Å beneath it as cut"]}, "method": {"name": "r²SCAN on a slab", "program": "dft", "known_error": "In our r²SCAN tests on four faces of Fe and Ni, work functions were 0.25 to 1.0 eV too low, and Fe's mean surface energy matched measurement; other magnets' are untested."}, "notes": ["The slab was started in the crystal's magnetic order, and no other was tried at the face.", "The surface stress is rough: in our test on one face of a metal, it went from 0.8 to 1.9 N/m with the mesh and the thickness.", "The moments are sizes, for each element's outermost atoms, however deep those lie. Each is within a sphere whose radius is about 0.4 of its atom's shortest bond, so a change in that bond at the face changes the value by that alone.", "The slab's two sides differ, so its energy and stress are their means, and any pair of numbers is in the order of the terminations.", "The slab is bare and stoichiometric. A learned potential (PET-OMat) chose its cut and starting positions, from which r²SCAN relaxed it, with its middle held. A reconstruction may have been missed, and no other thickness was tried.", "The remaining notes are on the crystal's structure and ground state.", "Without a U, r²SCAN can turn an insulating oxide or halide with moments into a metal.", "r²SCAN can give a metal moments that are too large, or that the real one lacks, and can choose the wrong order."], "caution": "Some of these results are doubtful; see the notes after them.", "structure": {"cell": {"a": 2.984, "c": 20.876}, "sites": [["Cu", "2a", 0, 0, 0], ["Mg", "4e", 0, 0, 0.1999], ["Mg", "4e", 0, 0, 0.4019], ["O", "2b", 0, 0, 0.5], ["O", "4e", 0, 0, 0.0997], ["O", "4e", 0, 0, 0.3004]], "relaxed_in": "r²SCAN", "starting_structure": "a calculated one from the Materials Project", "slab": {"atoms": 40, "thickness_A": 11.8, "surface_cell": {"a": 2.98, "b": 10.65, "gamma": 98.1}}}, "values": {"mean_surface_energy_J_per_m2": 2.32, "work_function_eV": [4.59, 5.57], "mean_tensile_surface_stress_averaged_over_directions_N_per_m": 0.3, "outer_atoms_move_out_from_slab_middle_A": [{"Cu": -0.07}, {"O": 0.01}], "moment_within_spheres_of_topmost_atoms_μB": [{"Cu": 0.43}, {"Cu": 0.86}], "their_moment_within_spheres_in_the_crystal_μB": [{"Cu": 0.65}, {"Cu": 0.65}]}, "ground_state": {"method": "r²SCAN", "program": "dft", "energy_above_hull_meV_per_atom": 38, "magnetic_order": "ferromagnetic", "kind_of_order_is_decided_in_this_method": false}, "notes_on_the_results": {"notes": ["Relaxing moves O atoms by up to 1.5 Å, so the values are of a face that has rearranged, and may no longer end as it was cut.", "The cut breaks 25.4 Mg–O (2.11 Å) and 9.5 Cu–O (2.08 to 2.11 Å) bonds per nm², for the two new faces together.", "Another cut of this face gives 2.33 J/m².", "The remaining notes are on the crystal's structure and ground state.", "Learned potentials relaxed some other structures of this formula and put them higher, and DFT didn't calculate them, so one may still be lower.", "The magnetic order is undecided, since the lowest states are too close to rank with confidence.", "The Cu ions lie on a symmetry axis and, by a rough count from the net moment, may have their d level partly filled, and no run started from a Jahn–Teller distortion that alternates from ion to ion. So r²SCAN could have missed a gap that needs such a distortion, or an order of the orbitals or charges."]}, "run_times": {"this_property": ["The learned potential PET-OMat, first guess at the structure, which DFT may not use (10 atoms): 12 s on 4 vCPUs (AMD EPYC).", "The learned potential PET-OMat, screening and relaxations of candidate slabs, 3 runs (at most 96 atoms): from 41 s (1 face) to 2.9 min (14 faces) on 16 vCPUs (AMD EPYC), summing to 4.8 min.", "r²SCAN relaxation in a fixed cell, 2 runs (10 atoms, 169 k-points, spin-polarised, cell with vacuum, 4 steps): 19 to 44 s each on 4 vCPUs (Intel Xeon).", "r²SCAN single point, 2 runs (10 atoms, 361 k-points, spin-polarised, cell with vacuum): 22 to 39 s each on 4 vCPUs (AMD EPYC).", "r²SCAN single point, 5 runs (spin-polarised): from 58 s (10 atoms, 2,508 k-points) to 3.8 min (80 atoms, 57 k-points, cell with vacuum) on 16 vCPUs (AMD EPYC), summing to 11 min.", "r²SCAN single point, 2 runs (10 atoms, spin-polarised): 3.0 min (2,527 k-points) and 3.7 min (2,418 k-points) on 4 vCPUs.", "r²SCAN relaxation in a fixed cell, 4 runs (spin-polarised, cell with vacuum): from 12 s (10 atoms, 169 k-points, 4 steps) to 2.9 min (80 atoms, 26 k-points, 7 steps) on 16 vCPUs (AMD EPYC), summing to 7.0 min.", "Together these used 6.8 vCPU-hours.", "These runs were for 5 cuts of its faces together."]}}